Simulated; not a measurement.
{"formula": "Sr5Ge2Te2", "space_group": "Cmce", "property": "refractive index and optical absorption", "method": {"name": "r²SCAN+rVV10 by independent particles, moved to HSE06's gap, without excitons, local fields, phonons or spin–orbit coupling", "program": "dft", "known_error": "In our tests on 54 crystals with direct gaps over 1.2 eV, it missed the refractive index measured below the gap by 3% on average, while Abbe numbers were about a quarter too high, and absorption near the edge was often only half the measured."}, "notes": ["If p, d or f levels of Te form a band edge, spin–orbit coupling mixes them, which can brighten a weak or forbidden transition, though not one that parity forbids, and can shrink the spread between polarisations.", "The onsets share the error of HSE06's gap. In our tests on 150 semiconductors to which it gave 1 to 4 eV, HSE06 missed the measured gap by 0.3 eV on average, and was up to about 1 eV too narrow in ionic ones.", "Coordinates of k are in the reciprocal axes of the conventional cell.", "The remaining notes are on the crystal's structure and ground state.", "Without spin–orbit coupling, a narrow gap in r²SCAN+rVV10 of a compound of Sb, Te, Hg or Tl can be too wide as well as too narrow."], "caution": "Some of these results are doubtful; see the notes after them.", "values": {"refractive_index_at_long_wavelengths": 3.01, "electronic_permittivity": 9.06, "refractive_index_at_589_nm": 3.86, "refractive_index_at_589_nm_by_polarisation": {"along a": 3.8, "along b": 3.72, "along c": 4.11}, "birefringence_at_long_wavelengths": 0.148, "birefringence_at_589_nm": 0.391, "abbe_number": null, "onset_of_direct_absorption_at_1_per_μm_eV": 1.38, "onset_above_band_gap_eV": 0.03, "onset_of_direct_absorption_at_10_per_μm_eV": 1.77, "direct_absorption_at_589_nm_per_μm": 17, "efficiency_of_an_ideal_solar_cell_0.5_μm_thick_by_direct_absorption_percent": 32.3}, "structure": {"cell": {"a": 16.608, "b": 8.407, "c": 8.417}, "sites": [["Sr", "4a", 0, 0, 0], ["Sr", "16g", 0.1302, 0.17, 0.3315], ["Ge", "8f", 0, 0.1153, 0.6149], ["Te", "8d", 0.2053, 0, 0]], "relaxed_in": "r²SCAN+rVV10", "starting_structure": "a guess, made by putting other elements into another crystal's structure, and relaxing or resizing it with learned potentials"}, "ground_state": {"method": "r²SCAN+rVV10", "program": "dft", "energy_above_hull_meV_per_atom": 0, "magnetic_order": "none"}, "notes_on_the_results": {"notes": ["Every transition is moved up by 0.28 eV, which makes the least direct gap 1.37 eV, as in HSE06. The band gap in HSE06 is 1.35 eV, and without phonons nothing is absorbed between the two.", "The transition across r²SCAN+rVV10's least direct gap, at a point near k = (0, 0.56, 0.43), is weak: its Kane energy 2|p|²/m is 0.60 eV, as a mean over polarisations (0.00 along a, 0.72 along b and 1.1 along c). The first transition at that point whose mean Kane energy is 1 eV or more lies 1.35 eV higher.", "Some polarisation reaches 1 per μm at 1.37 eV, and at 1.65 eV all of them do, a spread of 0.28 eV. By axis, it is first reached at 1.65 eV along a, 1.38 eV along b and 1.37 eV along c.", "Up to 8 eV, the mean ε₂, smoothed by 0.1 eV, has peaks of 15 at 2.5 eV and 7.8 at 4.8 eV.", "Light of 589 nm lies above the direct gap, so the index there is the real part of a complex one, which we haven't tested and which can change fast with the wavelength. The mean index rises by 0.0427 from 656 to 486 nm, for an Abbe number of 66.7, which doesn't count, since the crystal absorbs at or near those wavelengths.", "Sunlight (AM1.5G) offers 34.7 mA/cm² above the band gap of 1.35 eV, of which a film 500 nm thick on a mirror, with no reflection at its front, absorbs 33.3. With only the radiative loss of a perfect absorber with that gap, a film's efficiency would be 32.3%."]}, "run_times": {"this_property": ["HSE06 single point with band energies (18 atoms, 36 k-points, bands at 7 k-points): 31 s on 32 vCPUs (AMD EPYC).", "r²SCAN+rVV10 single point with independent-particle optics (18 atoms, 36 k-points, 262 bands, k·p interpolation between the k-points): 2.9 min on 4 vCPUs (Intel Xeon).", "r²SCAN+rVV10 single point with independent-particle optics (18 atoms, 36 k-points, 1 k-point for the optics, 80 empty bands): 83 s on 4 vCPUs (Intel Xeon).", "Together these used 34 vCPU-minutes."]}}